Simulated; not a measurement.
{"formula": "Cs2TiCl6", "space_group": "Fm-3m", "property": "phonon spectrum", "method": {"name": "harmonic phonons by finite displacements in r²SCAN+rVV10", "program": "The DFT code for the forces and phonopy 4.13 for the interpolation, with our own scripts for the force constants and sums", "known_error": "In our tests of r²SCAN on insulators without moments, the highest optical frequency at Γ, without any longitudinal shift, was typically 1.3% from the measured one (91 crystals) and the entropy at 298 K 1.2% (62), with nine in ten within about 6 and 4%, but one soft polar mode was 30% too low."}, "notes": ["The force constants are from frozen waves at 6 distinct wavevectors, on a superlattice that is at least 20 Å across.", "The LO–TO splitting is from Born charges and ε∞ found by perturbation theory with r²SCAN.", "The optical frequencies at Γ are without the shift of the longitudinal modes.", "The sums over the modes are given whether or not the crystal survives to each temperature, and leave out anharmonicity and thermal expansion.", "An instability between the calculated wavevectors could be missed, as could a weak one to a uniform strain.", "The Debye temperature is that of a Debye spectrum with the same mean frequency, and can lie far from the usual one, which rests on the sound waves.", "The dispersion's lines are in the reciprocal axes of the conventional cell, and run from Γ up to the wave that doubles the primitive cell. A point with * is interpolated, which is least sure for the lowest branches, and can make a real mode imaginary. At ζ = 0 the longitudinal modes have their shift for that direction.", "The remaining notes are on the crystal's structure and ground state.", "The gap of a halide in r²SCAN+rVV10 is typically 25 to 35% too narrow, by our tests."], "structure": {"cell": {"a": 10.149}, "sites": [["Cs", "8c", 0.25, 0.25, 0.25], ["Ti", "4a", 0, 0, 0], ["Cl", "24e", 0.2318, 0, 0]], "relaxed_in": "r²SCAN+rVV10", "starting_structure": "a measured one from the Crystallography Open Database"}, "values": {"has_imaginary_modes": false, "highest_frequency_cm-1": 377, "optical_frequencies_at_gamma_cm-1": [58, 58, 58, 75, 75, 75, 80, 80, 80, 121, 121, 121, 187, 187, 187, 189, 189, 189, 233, 233, 320, 326, 326, 326], "highest_longitudinal_frequency_at_gamma_cm-1": 376, "frequencies_at_zone_boundary_cm-1": {"L": [31, 31, 51, 51, 58, 69, 76, 77, 77, 81, 87, 87, 118, 126, 126, 185, 185, 186, 186, 187, 195, 242, 242, 312, 312, 318, 376], "X": [43, 43, 49, 49, 57, 72, 74, 76, 76, 77, 92, 92, 124, 124, 125, 183, 183, 188, 188, 189, 191, 234, 258, 317, 327, 327, 342]}, "dispersion_cm-1": {"(ζ, 0, 0)": {"ζ = 0": [0, 0, 0, 58, 58, 58, 75, 75, 75, 80, 80, 91, 121, 121, 121, 187, 187, 187, 189, 189, 195, 233, 233, 320, 326, 326, 376], "ζ = 1/2": [27, 27, 42, 56, 56, 58, 76, 76, 76, 86, 86, 88, 123, 123, 123, 185, 185, 188, 189, 189, 193, 234, 244, 318, 327, 327, 361], "ζ = 1": [43, 43, 49, 49, 57, 72, 74, 76, 76, 77, 92, 92, 124, 124, 125, 183, 183, 188, 188, 189, 191, 234, 258, 317, 327, 327, 342]}, "(ζ, ζ, 0)": {"ζ = 0": [0, 0, 0, 58, 58, 58, 75, 75, 75, 80, 80, 91, 121, 121, 121, 187, 187, 187, 189, 189, 195, 233, 233, 320, 326, 326, 376], "ζ = 1/2": [29, 40, 52, 53, 54, 61, 74, 78, 82, 83, 87, 87, 121, 124, 126, 185, 185, 186, 186, 190, 194, 241, 242, 312, 317, 330, 363], "ζ = 1": [43, 43, 49, 49, 57, 72, 74, 76, 76, 77, 92, 92, 124, 124, 125, 183, 183, 188, 188, 189, 191, 234, 258, 317, 327, 327, 342]}, "(ζ, ζ, ζ)": {"ζ = 0": [0, 0, 0, 58, 58, 58, 75, 75, 75, 80, 80, 91, 121, 121, 121, 187, 187, 187, 189, 189, 195, 233, 233, 320, 326, 326, 376], "ζ = 1/4*": [21, 21, 40, 56, 56, 58, 76, 76, 78, 84, 84, 88, 120, 124, 124, 186, 186, 187, 187, 187, 195, 237, 237, 319, 321, 321, 376], "ζ = 1/2": [31, 31, 51, 51, 58, 69, 76, 77, 77, 81, 87, 87, 118, 126, 126, 185, 185, 186, 186, 187, 195, 242, 242, 312, 312, 318, 376]}}, "density_of_states": {"bin_width_cm-1": 20, "percent_of_modes": [0, 5, 14, 13, 12, 1, 10, 0, 0, 22, 0, 3, 4, 0, 0, 6, 5, 2, 2]}, "mean_frequency_cm-1": 151, "mean_frequency_by_element_cm-1": {"Cs": 59, "Ti": 243, "Cl": 167}, "debye_temperature_of_the_mean_frequency_K": 290, "widest_gap_cm-1": 57, "branch_groups": [{"branches": 12, "range_cm-1": [0, 92], "kinetic_energy_percent": {"Cs": 49, "Cl": 45}}, {"branches": 3, "range_cm-1": [118, 126], "kinetic_energy_percent": {"Cl": 98}}, {"branches": 6, "range_cm-1": [183, 195], "kinetic_energy_percent": {"Cl": 90}}, {"branches": 2, "range_cm-1": [233, 258], "kinetic_energy_percent": {"Cl": 99}}, {"branches": 4, "range_cm-1": [312, 377], "kinetic_energy_percent": {"Cl": 57, "Ti": 43}}], "zero_point_energy_meV_per_atom": 28.1, "vibrational_free_energy_meV_per_atom": {"50 K": 27, "100 K": 21, "200 K": -4, "298 K": -39, "600 K": -191, "1000 K": -452}, "vibrational_entropy_J_per_K_mol_atoms": {"50 K": 6.9, "100 K": 16.3, "200 K": 30.0, "298 K": 39.2, "600 K": 56.1, "1000 K": 68.7}, "isochoric_heat_capacity_J_per_K_mol_atoms": {"50 K": 10.2, "100 K": 17.0, "200 K": 22.0, "298 K": 23.5, "600 K": 24.6, "1000 K": 24.8}, "isochoric_specific_heat_at_298_K_J_per_g_K": 0.402, "mean_on_site_force_constant_N_per_m": {"Cs": 31, "Ti": 205, "Cl": 73}, "rms_displacement_along_one_axis_at_298_K_Å": {"Cs": 0.155, "Ti": 0.137, "Cl": 0.154}, "rms_displacement_along_one_axis_at_0_K_Å": {"Cs": 0.049, "Ti": 0.05, "Cl": 0.063}}, "ground_state": {"method": "r²SCAN+rVV10", "program": "dft", "energy_above_hull_meV_per_atom": 0, "magnetic_order": "none"}, "notes_on_the_results": {"notes": ["The zone's boundary is listed only where a wave doubles the cell. The softest mode there has 53% of its kinetic energy on Cs, 36% on Cl and 11% on Ti, and moves the atoms mostly across the wavevector."]}, "run_times": {"this_property": ["r²SCAN+rVV10 single point, 5 runs (9 atoms, 4×4×4 k-mesh): 8 to 17 s each on 4 vCPUs (AMD EPYC), summing to 72 s.", "r²SCAN+rVV10 single point, 18 runs: from 9 s (18 atoms, 32 k-points) to 20 s (36 atoms, 16 k-points) on 16 vCPUs (AMD EPYC), summing to 4.4 min.", "r²SCAN DFPT permittivity and Born charges with their ground state (9 atoms, 4×4×4 k-mesh, further k-points of its own for the field's response): 17 s on 4 vCPUs (AMD EPYC).", "phonopy, phonon spectrum and thermal properties from given force constants (9 atoms): 2 s on 4 vCPUs (AMD EPYC).", "phonopy, phonon density of states from given force constants (9 atoms): 2 s on 4 vCPUs (AMD EPYC).", "phonopy, phonon dispersion from given force constants (9 atoms): 2 s on 4 vCPUs (AMD EPYC).", "Together these used 76 vCPU-minutes."]}}